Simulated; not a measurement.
{"formula": "Eu6NpO12", "space_group": "R-3", "property": "magnetic ground state among collinear orders", "method": {"name": "r²SCAN", "program": "dft", "known_error": "On compounds of Ce, Yb and the actinides in our tests, it told rightly whether a magnet has a net moment or is an antiferromagnet in 29 of 41, and gave moments to 30 of 43 that have no magnetic order."}, "notes": ["The moments are spins alone, and a site's is that within a sphere whose radius is about 0.4 of its atom's shortest bond.", "A label such as O1 counts that element's sites, in the structure's order.", "The values with spin–orbit coupling rest on a further run, with no atom moved and the spins started along c. All the others leave it out. A small change in an actinide's spin doesn't show that the coupling matters little.", "r²SCAN puts Eu's filled 4f levels too high, which narrows the gap of a compound of divalent Eu or closes it, and its volume can be 5% too small. It also binds trivalent Eu too weakly, by about 0.6 eV for each Eu atom beyond its usual error, in our test against measurement.", "A partly filled 5f shell has several states in r²SCAN, and a calculation can end in one that is up to 0.1 eV per atom above the lowest, with another gap and another ranking of the magnetic orders.", "The moments on neptunium are the spins alone, without the orbital moment, which opposes the spin and is usually as large or larger. The real moments on neptunium, and their order, may be quite different, or they may vanish.", "r²SCAN puts the filled 5f levels of neptunium too high and the empty ones too low, so the real gap may be much wider than r²SCAN's, as it was by 1.5 to 2 eV in our tests of three dioxides."], "caution": "Some of these results are doubtful; see the notes after them.", "structure": {"cell": {"a": 10.058, "c": 9.621}, "sites": [["Eu", "18f", 0.0437, 0.2544, 0.6475], ["Np", "3a", 0, 0, 0], ["O", "18f", 0.0319, 0.2242, 0.4003], ["O", "18f", 0.0421, 0.1945, 0.8906]], "relaxed_in": "r²SCAN", "starting_structure": "a guess, made by putting other elements into another crystal's structure, and relaxing or resizing it with learned potentials"}, "values": {"magnetic_order": "ferromagnetic", "kind_of_order_is_decided_in_this_method": false, "net_moment_μB_per_formula_unit": 37.0, "magnetisation_T": 1.53, "site_moments_μB": {"Eu": 5.95, "Np": 1.05, "O1": -0.15, "O2": -0.08}, "with_spin_orbit": {"sizes_of_spin_moments_μB": {"Eu": 5.92, "Np": 0.96, "O": 0.11}, "net_spin_moment_μB_per_formula_unit": 36.78}, "without_it_on_the_same_k_points": {"sizes_of_spin_moments_μB": {"Eu": 5.95, "Np": 1.05, "O": 0.12}, "net_spin_moment_μB_per_formula_unit": 37.0}, "list_of_orders": [{"order": "parallel spins", "energy_meV_per_magnetic_atom": 0}, {"order": "Eu opposed to Np (spins opposed in none of the Np–Np pairs at 6.63 Å, none of the Eu–Eu pairs at 3.71 Å and all of the Eu–Np pairs at 3.69 Å)", "energy_meV_per_magnetic_atom": 0.6}, {"order": "spins opposed in half of the Np–Np pairs at 6.63 Å, 2/7 of the Eu–Eu pairs at 3.71 Å and none of the Eu–Np pairs at 3.69 Å", "energy_meV_per_magnetic_atom": 4.4}, {"order": "spins opposed in all of the Np–Np pairs at 6.63 Å, 4/7 of the Eu–Eu pairs at 3.71 Å and none of the Eu–Np pairs at 3.69 Å", "energy_meV_per_magnetic_atom": 8.4}]}, "ground_state": {"method": "r²SCAN", "program": "dft", "energy_above_hull_meV_per_atom": 0}, "notes_on_the_results": {"notes": ["By their coarse meshes of k-points, the list's energies can be several meV off.", "Its Eu has a moment of about 6 μB, which marks it as trivalent, or nearly so. The real trivalent ion has no moment in its ground state, since its orbital moment, which is left out here, cancels its spin. r²SCAN also puts its one empty majority-spin 4f level at or just above the Fermi level, which closes any real gap or makes it far too narrow.", "The magnetic order is undecided, since the lowest states are too close to rank with confidence. The values are for one of them.", "This is the lowest state found from 19 collinear starts. The list's distances and energies, per Eu or Np atom, are from rougher runs with fewer k-points, on the structure relaxed from parallel spins. The list leaves out further states, from +5.1 up."]}}